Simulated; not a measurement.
{"formula": "KSr3Br7", "space_group": "C2/m", "property": "spin–orbit splittings at the band edges", "method": {"name": "r²SCAN with spin–orbit coupling", "program": "dft", "known_error": "In our tests on 11 semiconductors with no atom heavier than tellurium, r²SCAN's split-off energies were typically 5% under the measured ones (in Carrier and Wei, arXiv:cond-mat/0403409), while its gaps are usually too narrow, and its spin splittings have had only one test against measurement (Sakano et al., arXiv:1205.3005)."}, "notes": ["The bands, and so the gap, were made self-consistent with spin–orbit coupling, with no atom moved.", "The crystal has an inversion, which with time reversal keeps every level twofold, so no band's spins are split.", "The remaining notes are on the crystal's structure and ground state.", "The gap of a halide in r²SCAN+rVV10 is typically 25 to 35% too narrow, by our tests."], "values": {"r²SCAN_gap_without_the_coupling_eV": 4.55, "r²SCAN_gap_with_the_coupling_eV": 4.51, "valence_top_at": "Γ", "conduction_bottom_at": "Γ", "valence_spin_splitting_meV": 0, "valence_spin_splitting_coefficient_α_eV_Å": 0, "conduction_spin_splitting_meV": 0, "conduction_spin_splitting_coefficient_α_eV_Å": 0}, "structure": {"cell": {"a": 9.612, "b": 11.215, "c": 7.505, "beta": 110.08}, "sites": [["K", "2a", 0, 0, 0], ["Sr", "2b", 0, 0.5, 0], ["Sr", "4h", 0, 0.2708, 0.5], ["Br", "2c", 0, 0, 0.5], ["Br", "4i", 0.3439, 0, 0.2806], ["Br", "8j", 0.1723, 0.2899, 0.2247]], "relaxed_in": "r²SCAN+rVV10", "starting_structure": "a calculated one from the Alexandria database"}, "ground_state": {"method": "r²SCAN+rVV10", "program": "dft", "energy_above_hull_meV_per_atom": 64, "magnetic_order": "none"}, "notes_on_the_results": {"notes": ["Without the coupling, neither edge is a threefold level that lies clear of the other bands, so no split-off energy is given."]}, "run_times": {"this_property": ["r²SCAN single point, 2 runs (11 atoms): 13 s (3×3×3 k-mesh) and 25 s (96 k-points) on 4 vCPUs (Intel Xeon).", "r²SCAN single point with band energies (11 atoms, 3×3×3 k-mesh, bands at 72 k-points): 17 s on 16 vCPUs (Intel Xeon).", "r²SCAN single point with band energies (11 atoms, 3×3×3 k-mesh, bands at 5 k-points): 13 s on 4 vCPUs (Intel Xeon).", "r²SCAN+SOC single point with band energies (11 atoms, 3×3×3 k-mesh, with a search for the band edges over many further k-points): 7 s on 16 vCPUs (AMD EPYC).", "Together these used 9.8 vCPU-minutes."]}}